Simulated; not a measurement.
{"formula": "RbNi4(PO4)3", "space_group": "Pnnm", "property": "magnetic ground state among collinear orders", "method": {"name": "r²SCAN+U (U = 2.4 eV on Ni)", "program": "dft", "known_error": "On oxides and halides with a U in our tests, it told rightly whether a magnet has a net moment or is an antiferromagnet in 158 of 184, missed measured ordered moments by 0.3 μB on average, and gave an order to 10 of 11 that really have none. Its competing phases and elements may have used any of our builds. Put on one zero, their energies agreed within 0.13 meV per atom in nine of ten, but about one magnetic run in fifty ended in another state."}, "notes": ["The moments are spins alone, and a site's is that within a sphere whose radius is about 0.4 of its atom's shortest bond.", "A label such as Ni1 counts that element's sites, in the structure's order.", "In our tests on oxides of divalent Mn or Ni, the gap in r²SCAN with a U was mostly too narrow, by up to 1.8 eV."], "caution": "Some of these results are doubtful; see the notes after them.", "structure": {"cell": {"a": 9.491, "b": 16.373, "c": 6.178}, "sites": [["Rb", "4g", 0.1954, 0.0324, 0], ["Ni", "4g", 0.0322, 0.5923, 0], ["Ni", "4g", 0.4876, 0.6431, 0], ["Ni", "8h", 0.2463, 0.7954, 0.2499], ["P", "4g", 0.0484, 0.2221, 0], ["P", "4g", 0.2962, 0.4625, 0], ["P", "4g", 0.4634, 0.1631, 0], ["O", "4g", 0.1114, 0.3115, 0], ["O", "4g", 0.1132, 0.7731, 0], ["O", "4g", 0.1363, 0.4797, 0], ["O", "4g", 0.3676, 0.5445, 0], ["O", "4g", 0.3744, 0.8251, 0], ["O", "4g", 0.3902, 0.2518, 0], ["O", "8h", 0.0838, 0.6184, 0.2987], ["O", "8h", 0.1081, 0.1849, 0.2087], ["O", "8h", 0.157, 0.9082, 0.304]], "relaxed_in": "r²SCAN+U (U = 2.4 eV on Ni)", "starting_structure": "a calculated one from the Materials Project"}, "values": {"magnetic_order": "ferrimagnetic", "kind_of_order_is_decided_in_this_method": true, "net_moment_μB_per_formula_unit": 4.0, "magnetisation_T": 0.19, "site_moments_μB": {"Ni1": -1.7, "Ni2": 1.72, "Ni3": 1.71, "O1": 0.04, "O2": 0.05, "O3": -0.05, "O5": 0.06, "O6": 0.08, "O8": 0.05, "O9": 0.07}, "list_of_orders": [{"order": "the ground state's order (spins opposed in none of the Ni2–Ni3 pairs at 3.07 Å, none of the Ni1–Ni1 pairs at 3.08 Å and all of the Ni1–Ni3 pairs at 3.62 Å)", "energy_meV_per_magnetic_atom": -3.0}, {"order": "spins opposed in none of the Ni2–Ni3 pairs at 3.07 Å, all of the Ni1–Ni1 pairs at 3.08 Å and all of the Ni1–Ni3 pairs at 3.62 Å", "energy_meV_per_magnetic_atom": -2.2}, {"order": "spins opposed in none of the Ni2–Ni3 pairs at 3.07 Å, half of the Ni1–Ni1 pairs at 3.08 Å and all of the Ni1–Ni3 pairs at 3.62 Å", "energy_meV_per_magnetic_atom": -1.9}, {"order": "spins opposed in all of the Ni2–Ni3 pairs at 3.07 Å, none of the Ni1–Ni1 pairs at 3.08 Å and all of the Ni1–Ni3 pairs at 3.62 Å", "energy_meV_per_magnetic_atom": -1.1}, {"order": "parallel spins", "energy_meV_per_magnetic_atom": 0}]}, "ground_state": {"method": "r²SCAN+U", "program": "dft", "energy_above_hull_meV_per_atom": 4}, "notes_on_the_results": {"notes": ["By their coarse meshes of k-points, the list's energies can be several meV off.", "Spins are parallel out to 3.09 Å, and opposed in all of the Ni1–Ni3 pairs at 3.62 Å and in none of the Ni2–Ni3 pairs at 3.72 Å.", "This is the lowest state found from 82 collinear starts. The list's distances and energies, per Ni, are from rougher runs with fewer k-points, on the structure relaxed from parallel spins. With the full k-points, and relaxed only where that promised a gain, this state lies 3.0 meV per Ni below parallel spins. Relaxing this order promised next to no gain, so its structure is the one to which the parallel start relaxed. The list leaves out further states, from −1.8 up."]}}